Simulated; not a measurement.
{"formula": "ScRu4Sn6", "space_group": "I-42m", "property": "orbital make-up of the electronic states", "method": {"name": "r²SCAN, with Löwdin's projections of the states", "program": "our DFT code", "known_error": "In our tests on 61 crystals, our DFT code and VASP agreed within 0.05 eV on a centre and 1 point on a share nine times in ten, but another choice of orbitals often changes a share by 10 to 60% of itself, and typically moves a centre by 0.1 eV, or by 0.3 for an early metal's d and 0.7 for a metal's p."}, "notes": ["Our DFT code projects the states on free atoms' orbitals, made orthogonal by Löwdin's method, and our own script averages over energy, so counts and shares are approximate.", "A shell's centre is the mean energy of the middle 80% of its filled states, over all its element's atoms, and its marks are the means around their 10% and 90% points. Its count includes its share of the bonds, so a formally empty shell has one too.", "Energies are from the Fermi level, and states are counted down to −12 eV, or −17 for Sc 3d, Sn 5s and Sn 5p. A shell may have gaps between its marks, so its centre is a mean and needn't be a level. Weight in a distant band can pull a mark far out, and the centre too.", "Densities of states are of both spins, and are converged to about 5%, except beside narrow peaks and in dips. Those at the Fermi level are averaged over about 0.1 eV, so beside a steep edge they take in its tail.", "The rest of the states lies in shells that aren't named, such as most elements' outer s, or in no orbital, as between the atoms. Most metals' empty p shells aren't projected on, so their neighbours' counts and shares take in part of that weight.", "The d shell of Sc is wide enough to take in part of the neighbours' states, so its weight in the filled states and at the Fermi level can be too high.", "These states are calculated without spin–orbit coupling, which would split Sn 5p."], "values": {"filled_shells": {"Sc 3d": {"electrons_per_atom": 1.6, "centre_eV": -1.46, "lower_mark_eV": -5.0, "upper_mark_eV": -0.2}, "Ru 4d": {"electrons_per_atom": 7.6, "centre_eV": -1.9, "lower_mark_eV": -4.4, "upper_mark_eV": -0.5}, "Sn 5s": {"electrons_per_atom": 1.4, "centre_eV": -7.2, "lower_mark_eV": -9.2, "upper_mark_eV": -3.0}, "Sn 5p": {"electrons_per_atom": 2.5, "centre_eV": -2.81, "lower_mark_eV": -6.5, "upper_mark_eV": -0.6}}, "states_at_the_fermi_level_per_eV_per_atom": 0.65, "mean_states_per_eV_per_atom_in_ranges_from_the_fermi_level": {"−1.5 to 0 eV": 1.15, "−0.3 to 0 eV": 0.72, "0 to 0.3 eV": 0.31, "0 to 1.5 eV": 0.33}, "shares_at_the_fermi_level_percent": {"Ru 4d": 51, "Sn 5p": 30, "Sc 3d": 11, "Sn 5s": 3, "the rest": 5}, "states_at_the_fermi_level_per_eV_per_atom_of_its_element": {"Sc 3d": 0.81, "Ru 4d": 0.92, "Sn 5s": 0.032, "Sn 5p": 0.36}}, "structure": {"cell": {"a": 6.817, "c": 9.796}, "sites": [["Sc", "2a", 0, 0, 0], ["Ru", "8i", 0.1775, 0.1775, 0.4248], ["Sn", "4c", 0, 0.5, 0], ["Sn", "8i", 0.1695, 0.1695, 0.7098]], "relaxed_in": "r²SCAN", "starting_structure": "a calculated one from the Alexandria database"}, "ground_state": {"method": "r²SCAN", "program": "our DFT code", "energy_above_hull_meV_per_atom": 58, "magnetic_order": "none"}, "notes_on_the_results": {"notes": ["Within 1.5 eV of the Fermi level the density of states, per eV and atom and averaged over about 0.1 eV, is highest (1.65) at −0.60 eV. It stays above half of that from −2.08 to −0.23 eV, which reaches beyond those 1.5 eV. Within 1.5 eV of the Fermi level it is lowest (0.021) at +0.35 eV."]}, "run_times": {"this_property": ["Our DFT code, r²SCAN single point with density of states (11 atoms, 7×7×7 k-mesh, 14×14×14 k-mesh for the density of states): 48 s on 16 vCPUs (AMD EPYC)."]}}